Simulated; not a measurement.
{"property": "XPS core-level shifts at a defect", "host": "wurtzite GaN", "formula": "GaN", "space_group": "P6_3mc", "defect": "Al on a site of Ga next to Sn on a site of Ga", "symbol": "Al_Ga–Sn_Ga(+1)", "charge": 1, "series": ["Core-level shifts of Al in wurtzite GaN", "Core-level shifts of Sn in wurtzite GaN", "Core-level shifts of the host's atoms around a guest on a site of Ga next to Sn on a site of Ga in wurtzite GaN"], "method": "Every value is calculated by DFT, and not measured, in the plane-wave PAW program VASP 6.6.1. The cell has 156 sites, on a lattice from r²SCAN in our DFT code, with one mean-value k-point, a cutoff of 410 eV, a finer grid for the density than usual and the PAW files Al_GW, Ga_d_GW, N and Sn_d. The start is the lowest state of this charge in an earlier search of many sites, shapes and spins, in r²SCAN and HSE06. Its relaxation is in the meta-GGA r²SCAN, as a closed shell. That state's bonds, charges and core levels are used to choose at most three atoms, within 5.5 Å of the defect. On that structure, r²SCAN, the screened hybrid HSE06 and the GGA PBEsol give each one's binding energy as the difference of two total energies (ΔSCF), without and with a whole core hole. Its electron leaves the cell, the valence electrons relax, and the atoms and the other core electrons are held. The hole has no spin, and there is no spin–orbit coupling. Such an energy holds a constant of the PAW file, so only its shift is given, from a reference in the same supercell. Our own code aligns each cell with the perfect one by its far atoms' core levels, and takes out the potential of a charged defect's images, as Kumagai and Oba's point charges (Phys. Rev. B 89, 195205) in the crystal's calculated static permittivity. Bader charges are from critic2, with the smooth valence density summed in the whole density's basins, so they can differ from all-electron ones. The warm-ups start from neutral atoms' density, which in a charged cell draws a harmless warning from VASP's mixer (BRMIX).", "definitions": "A positive shift is to a higher binding energy. It's that between two peaks of one sample, with one Fermi level, in the limit of few defects. A defect that moves the Fermi level also moves all the peaks together, which isn't counted. A charged defect's own potential is counted, with no screening by free carriers or by a nearby defect of the other sign. The initial-state part is from the Kohn–Sham core level in the ground state, and the screening part is the rest, which is negative where the electrons screen the hole better than at the reference. The final state is the one that an SCF with a closed shell reached, and there are no satellites, widths or intensities. Few atoms lie beside a dilute defect, so a shift doesn't show that its peak could be seen. A small v is a vacancy.", "lab_check": "This method missed its lab check, whose mark was a mean miss of 25%. On 36 shifts of a host's atom with one or two known bonds changed, r²SCAN's mean miss was 0.63 eV, or 56% of the measured shifts' mean size (59% in HSE06 and 52% in PBEsol). Of the 34 that were measured at 0.3 eV or more, it gave 33 the right sign and 1 almost no shift, but it gave the smaller shift of Si–H in silicon the wrong sign. All are lines of O, C, Si, Ge or As, so no metal's line was checked, and none was measured at a lone defect in a bulk crystal. They are of the same bond at a surface, at an interface or in a film, where its strain, screening and charge differ. Our shift was too large in 13 of the 14 where our defect was charged (mostly O–H), and too small in 15 of the 22 where it was neutral. On 6 shifts between two forms of a guest, mostly in heavily doped or implanted samples, r²SCAN's mean miss was 2.55 eV (89%), with every sign right. Most of that miss is from two shifts in SiO₂ between forms of opposite charge, which it made about 2.5 times too large.", "known_error": "In our tests in r²SCAN, a cell about twice as large moved 35 shifts at 16 charged defects by a mean 0.02 eV (1.5% of their mean size) and at most 0.08, and 12 shifts at 6 neutral ones by a mean 0.04 eV (6%) and at most 0.15, at a deep defect in silicon. A cutoff of 600 eV with harder PAW files for the light elements moved 20 shifts by a mean 0.01 eV (0.7%). Like atoms' core levels in the perfect cells differ by up to 0.04 eV, and mostly by under 0.01, so a shift of under 0.1 eV means little. Searching 61 defects again, with three times the random moves, found a lower state at 7 of their 183 stable charges (4%).", "notes": ["In our tests on a few gas molecules, the frozen core of this PAW file for Al put two Al 2p shifts a mean 0.15 eV (12%) off all-electron ΔSCF's in PySCF."], "lines": [{"line": "Al 2p", "atom": "Al1", "which": "the defect's own Al", "neighbours_in_r²SCAN": "4 N at 1.87 to 1.91 Å", "Bader_charge_in_r²SCAN_e": 2.41, "against": "the line of Al_Ga(0) in the same crystal", "shift_eV": {"r²SCAN": 0.43, "HSE06": 0.44, "PBEsol": 0.42}, "agreement_between_methods": "The three methods agree on the sign. They span 0.02 eV, or 5% of their mean size.", "parts_in_r²SCAN_eV": {"initial_state": 0.43, "screening": 0.0}, "alignment_and_images_included_in_r²SCAN_eV": 0.41, "reference_sites_in_r²SCAN": [{"neighbours": "4 N at 1.89 to 1.90 Å", "Bader_charge_e": 2.41}]}, {"line": "Sn 3d", "atom": "Sn2", "which": "the defect's own Sn", "neighbours_in_r²SCAN": "4 N at 2.04 to 2.05 Å", "Bader_charge_in_r²SCAN_e": 2.0, "against": "the line of Sn_Ga(+1) in the same crystal", "shift_eV": {"r²SCAN": 0.01, "HSE06": 0.0, "PBEsol": 0.01}, "agreement_between_methods": "The three methods agree that it's within 0.1 eV of zero. They span 0.01 eV.", "parts_in_r²SCAN_eV": {"initial_state": 0.0, "screening": 0.01}, "alignment_and_images_included_in_r²SCAN_eV": -0.02, "reference_sites_in_r²SCAN": [{"neighbours": "4 N at 2.04 to 2.05 Å", "Bader_charge_e": 2.0}]}, {"line": "N 1s", "atom": "N6", "which": "the N whose bonds the defect changes most, or one of several such, which is on or near a site of its own, 1.9 Å from the nearest part of the defect", "neighbours_in_r²SCAN": "1 Al at 1.91 Å, 2 Ga at 1.98 Å and 1 Sn at 2.05 Å", "Bader_charge_in_r²SCAN_e": -1.77, "against": "the line of N in the perfect crystal", "shift_eV": {"r²SCAN": 0.68, "HSE06": 0.71, "PBEsol": 0.63}, "agreement_between_methods": "The three methods agree on the sign. They span 0.08 eV, or 12% of their mean size.", "parts_in_r²SCAN_eV": {"initial_state": 0.64, "screening": 0.04}, "alignment_and_images_included_in_r²SCAN_eV": 0.41, "reference_sites_in_r²SCAN": [{"neighbours": "4 Ga at 1.95 Å", "Bader_charge_e": -1.61}]}], "structure_in_r²SCAN": {"shape": "One Al lies on a 4-fold site of Ga, with 4 N at 1.87 to 1.91 Å. One Sn lies on a 4-fold site of Ga, with 4 N at 2.04 to 2.05 Å. Those two atoms are 3.22 Å apart.", "largest_force_eV_per_Å": 0.02, "triplet_above_the_closed_shell_at_this_structure_and_k_point_eV": 3.09, "nearest_and_most_shifted_atoms": {"columns": "atom, x, y and z (Å from the defect's middle), Bader charge (e), and initial-state shift (eV; Al 2p, Ga 2p, N 1s and Sn 3d) from its own site in the perfect crystal, or for one of the defect's own atoms from its reference", "rows": ["Al1 0.808 1.395 0.007 +2.41 +0.43", "Sn2 -0.808 -1.394 -0.007 +2.00 +0.00", "N3 0.785 3.160 -0.617 -1.81 +0.09", "N4 2.325 0.458 -0.615 -1.81 +0.20", "N5 0.777 1.351 1.901 -1.80 +0.19", "N6 -0.770 0.550 -0.647 -1.77 +0.64", "N7 0.861 -2.369 -0.665 -1.60 +0.78", "N8 -2.482 -2.362 -0.664 -1.60 +0.80", "N9 -0.813 -1.404 2.045 -1.60 +0.79", "Ga10 2.373 4.111 0.004 +1.62 +0.25", "Ga11 0.779 3.189 2.591 +1.62 +0.29", "Ga12 0.782 3.196 -2.577 +1.62 +0.28", "Ga13 3.958 1.358 0.006 +1.61 +0.29", "Ga14 -0.804 4.109 0.007 +1.62 +0.28", "Ga15 2.366 0.441 2.595 +1.62 +0.31", "Ga16 2.371 0.440 -2.581 +1.62 +0.32", "N17 -0.812 -1.400 -3.194 -1.62 +0.51", "Ga18 -0.804 0.477 2.628 +1.62 +0.46", "Ga19 -0.808 0.469 -2.629 +1.62 +0.47", "Ga20 -2.427 1.400 0.013 +1.61 +0.47"]}, "references": {"Al_Ga(0)": "One Al lies on a 4-fold site of Ga, with 4 N at 1.89 to 1.90 Å.", "Sn_Ga(+1)": "One Sn lies on a 4-fold site of Ga, with 4 N at 2.04 to 2.05 Å."}, "primitive_cell_Å": ["3.1839 0.0000 0.0000", "-1.5920 2.7574 0.0000", "0.0000 0.0000 5.1846"], "supercell_matrix": [[3, -1, 1], [-2, -3, 2], [1, -2, -2]], "nearest_image_Å": 12.6}, "run_times": ["r²SCAN relaxation in VASP, with core levels and a triplet's single point, 3 runs (156 atoms): 864 to 1,406 s each on 16 vCPUs (AMD EPYC, Intel Xeon).", "r²SCAN relaxation of the perfect cell in VASP, with core levels (156 atoms): 701 s on 16 vCPUs (AMD EPYC).", "r²SCAN single point in VASP, and its Bader charges in critic2, 4 runs (156 atoms): 413 to 752 s each on 16 vCPUs (AMD EPYC).", "r²SCAN single points without a core hole and with each, in VASP, from a semilocal warm-up, 4 runs (156 atoms): 733 to 1,802 s each on 16 vCPUs (AMD EPYC).", "HSE06 single point without a core hole, in VASP, from a semilocal warm-up, 4 runs (156 atoms): 2,402 to 3,347 s each on 16 vCPUs (AMD EPYC).", "HSE06 single point with a core hole, in VASP, from a semilocal warm-up, 6 runs (156 atoms): 1,786 to 3,477 s each on 16 vCPUs (AMD EPYC, Intel Xeon).", "PBEsol single points without a core hole and with each, in VASP, from a semilocal warm-up, 4 runs (156 atoms): 486 to 1,003 s each on 16 vCPUs (AMD EPYC).", "PBEsol single point without a core hole, in VASP, from a semilocal warm-up (156 atoms): 181 s on 16 vCPUs (Intel Xeon)."]}